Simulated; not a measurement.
{"formula": "TlAlI4", "space_group": "P2_1/c", "property": "spin–orbit splittings at the band edges", "method": {"name": "r²SCAN with spin–orbit coupling", "program": "dft", "known_error": "In our tests on 11 semiconductors with no atom heavier than tellurium, r²SCAN's split-off energies were typically 5% under the measured ones (in Carrier and Wei, arXiv:cond-mat/0403409), while its gaps are usually too narrow, and its spin splittings have had only one test against measurement (Sakano et al., arXiv:1205.3005)."}, "notes": ["The bands, and so the gap, were made self-consistent with spin–orbit coupling, with no atom moved.", "The crystal has an inversion, which with time reversal keeps every level twofold, so no band's spins are split.", "The ground state's gap with the coupling is from another run, whose band edges were sought in another way.", "Coordinates of k are in the reciprocal axes of the conventional cell.", "The remaining notes are on the crystal's structure and ground state.", "Without spin–orbit coupling, the gap in r²SCAN+rVV10 of a halide of Tl or Pb is typically about 10% too narrow.", "With spin–orbit coupling a gap in r²SCAN+rVV10 is usually too narrow, so it needn't be nearer the real one than the gap without."], "caution": "The crystal's structure or ground state is in some doubt; see the notes after the results.", "values": {"r²SCAN_gap_without_the_coupling_eV": 3.85, "r²SCAN_gap_with_the_coupling_eV": 3.18, "valence_top_at": "Γ", "conduction_bottom_at": "near k = (0.42, 0, −0.08)", "valence_spin_splitting_meV": 0, "valence_spin_splitting_coefficient_α_eV_Å": 0, "conduction_spin_splitting_meV": 0, "conduction_spin_splitting_coefficient_α_eV_Å": 0}, "structure": {"cell": {"a": 8.001, "b": 7.812, "c": 15.948, "beta": 96.38}, "sites": [["Tl", "4e", 0.2432, 0.008, 0.1399], ["Al", "4e", 0.2554, 0.1414, 0.8607], ["I", "4e", 0.0783, 0.2336, 0.4695], ["I", "4e", 0.0723, 0.1065, 0.7201], ["I", "4e", 0.3604, 0.6528, 0.4117], ["I", "4e", 0.4913, 0.1478, 0.3392]], "relaxed_in": "r²SCAN+rVV10", "starting_structure": "a calculated one from the Materials Project"}, "ground_state": {"method": "r²SCAN+rVV10", "program": "dft", "energy_above_hull_meV_per_atom": 0, "magnetic_order": "none"}, "notes_on_the_results": {"notes": ["Without the coupling, neither edge is a threefold level that lies clear of the other bands, so no split-off energy is given.", "The remaining notes are on the crystal's structure and ground state.", "The ground state's band edges weren't searched for again with spin–orbit coupling, so its gap with that may be too wide."]}, "run_times": {"this_property": ["r²SCAN single point (24 atoms, 12 k-points): 23 s on 4 vCPUs (Intel Xeon).", "r²SCAN single point (24 atoms, 40 k-points): 19 s on 16 vCPUs (AMD EPYC).", "r²SCAN single point with band energies, 4 runs (24 atoms, 12 k-points): from 18 s (bands at 11 k-points) to 34 s (bands at 44 k-points) on 16 vCPUs, summing to 96 s.", "r²SCAN+SOC single point with band energies (24 atoms, 12 k-points, with a search for the band edges over many further k-points): 44 s on 16 vCPUs (AMD EPYC).", "Together these used 44 vCPU-minutes."]}}